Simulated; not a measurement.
{"formula": "SrMn2PN2", "space_group": "P2_1", "property": "orbital make-up of the electronic states", "method": {"name": "r²SCAN, with Löwdin's projections of the states", "program": "our DFT code", "known_error": "In our tests on 61 crystals, our DFT code and VASP agreed within 0.05 eV on a centre and 1 point on a share nine times in ten, but another choice of orbitals often changes a share by 10 to 60% of itself, and typically moves a centre by 0.1 eV, or by 0.3 for an early metal's d and 0.7 for a metal's p."}, "notes": ["Our DFT code projects the states on free atoms' orbitals, made orthogonal by Löwdin's method, and our own script averages over energy, so counts and shares are approximate.", "A shell's centre is the mean energy of the middle 80% of its filled states, over all its element's atoms, and its marks are the means around their 10% and 90% points. Its count includes its share of the bonds, so a formally empty shell has one too.", "What a shell has below the lowest energy that is counted, as in the 2s bands of N, O and F, is left out, so its count can be short.", "Energies are from the Fermi level, and states are counted down to −12 eV. A shell may have gaps between its marks, so its centre is a mean and needn't be a level. Weight in a distant band can pull a mark far out, and the centre too.", "Densities of states are of both spins, and are converged to about 5%, except beside narrow peaks and in dips. Those at the Fermi level are averaged over about 0.1 eV, so beside a steep edge they take in its tail.", "The rest of the states lies in shells that aren't named, such as most elements' outer s, or in no orbital, as between the atoms. Most metals' empty p shells aren't projected on, so their neighbours' counts and shares take in part of that weight.", "The empty d shell of Sr is projected on for the shares, and not for the counts.", "The d shell of Sr is wide enough to take in part of the neighbours' states, so its weight at the Fermi level can be too high.", "The remaining notes are on the crystal's structure and ground state.", "r²SCAN can give a metal moments that are too large, or that the real one lacks, and can choose the wrong order."], "caution": "The crystal's structure or ground state is in some doubt; see the notes after the results.", "values": {"filled_shells": {"Mn 3d": {"electrons_per_atom": 5.6, "centre_eV": -3.07, "lower_mark_eV": -5.3, "upper_mark_eV": -0.8}, "P 3p": {"electrons_per_atom": 3.9, "centre_eV": -3.75, "lower_mark_eV": -5.4, "upper_mark_eV": -1.8}, "N 2p": {"electrons_per_atom": 4.2, "centre_eV": -4.16, "lower_mark_eV": -5.4, "upper_mark_eV": -1.9}}, "states_at_the_fermi_level_per_eV_per_atom": 0.18, "mean_states_per_eV_per_atom_in_ranges_from_the_fermi_level": {"−1.5 to 0 eV": 0.5, "−0.3 to 0 eV": 0.18, "0 to 0.3 eV": 0.23, "0 to 1.5 eV": 0.54}, "shares_at_the_fermi_level_percent": {"Mn 3d": 66, "N 2p": 14, "P 3p": 7, "Sr 4d": 7, "the rest": 6}, "states_at_the_fermi_level_per_eV_per_atom_of_its_element": {"Sr 4d": 0.077, "Mn 3d": 0.37, "P 3p": 0.079, "N 2p": 0.075}}, "structure": {"cell": {"a": 6.276, "b": 5, "c": 7.418, "beta": 114.24}, "sites": [["Sr", "2a", 0.1764, 0, 0.3529], ["Mn", "2a", 0.3978, 0.4732, 0.8059], ["Mn", "2a", 0.4022, 0.9732, 0.8189], ["P", "2a", 0.2751, 0.7213, 0.0097], ["N", "2a", 0.1945, 0.2092, 0.6836], ["N", "2a", 0.4615, 0.7397, 0.672]], "relaxed_in": "r²SCAN", "starting_structure": "a calculated one from the Alexandria database"}, "ground_state": {"method": "r²SCAN", "program": "our DFT code", "energy_above_hull_meV_per_atom": 269, "magnetic_order": "ferrimagnetic"}, "notes_on_the_results": {"notes": ["Within 1.5 eV of the Fermi level the density of states, per eV and atom and averaged over about 0.1 eV, is highest (1.08) at −1.20 eV. It stays above half of that from −1.33 to −0.83 eV. Within 1.5 eV of the Fermi level it is lowest (0.18) at the lower end of that range.", "The remaining notes are on the crystal's structure and ground state.", "The crystal's relaxation moved far from the starting structure.", "The crystal's relaxation began in space group P2_1/m with 12 atoms in the primitive cell, and didn't keep that symmetry.", "Without a U, r²SCAN may turn an insulating nitride with moments into a metal: in our tests HSE06 opened a gap of over 0.3 eV in 12 of 40 such metals."]}, "run_times": {"this_property": ["Our DFT code, r²SCAN single point with density of states, 2 runs (12 atoms, 252 k-points, 1,560-point k-mesh for the density of states, spin-polarised): 5.9 to 6.2 min each on 16 vCPUs (Intel Xeon).", "Of these, the runs added for the analysis of the shells (methods run: r²SCAN) used 99 vCPU-minutes.", "Of these, the runs added for the analysis of the Fermi level (methods run: r²SCAN) used 94 vCPU-minutes.", "A calculation may also rest on runs that weren't added for it."]}}